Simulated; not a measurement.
{"formula": "LiCa7Ge3H3", "space_group": "Pnma", "property": "effective masses", "method": {"name": "r²SCAN without spin–orbit coupling or phonons, as the bare bands' conductivity masses, averaged over each edge's carriers at 300 K", "program": "The DFT code and BoltzTraP2 26.3.1", "known_error": "We have no test on bands as narrow as its holes', whose masses depend strongly on the functional, and whose real carriers often hop as small polarons, while in our tests the electrons' masses of 12 semiconductors were 8% off HSE06's."}, "notes": ["A carrier's mass is the harmonic mean over directions.", "The distance to the next band is the least at one k-point, among the states within 0.1 eV of the edge.", "Spin–orbit coupling splits a degenerate valence top, and can make the holes' density-of-states mass lighter.", "Coordinates of k are in the reciprocal axes of the conventional cell."], "structure": {"cell": {"a": 9.822, "b": 13.714, "c": 8.727}, "sites": [["Li", "4c", 0.135, 0.25, 0.2443], ["Ca", "4c", 0.3838, 0.25, 0.8047], ["Ca", "8d", 0.0892, 0.1101, 0.945], ["Ca", "8d", 0.1135, 0.6105, 0.6698], ["Ca", "8d", 0.1847, 0.119, 0.5457], ["Ge", "4c", 0.3929, 0.25, 0.4235], ["Ge", "8d", 0.1317, 0.5251, 0.2875], ["H", "4c", 0.0234, 0.25, 0.4597], ["H", "4c", 0.1334, 0.25, 0.748], ["H", "4c", 0.2479, 0.25, 0.0408]], "relaxed_in": "r²SCAN", "starting_structure": "a calculated one from the Materials Project"}, "values": {"electron_mass_mₑ": 0.8, "electron_masses_by_direction_mₑ": {"along a": 0.48, "along b": 1.2, "along c": 1.2}, "electron_density_of_states_mass_mₑ": 1.5, "effective_density_of_conduction_states_at_300_K_per_cm3": 4.5e+19, "conduction_bottom_at": "Γ", "distance_to_the_next_conduction_band_eV": 0.0, "hole_mass_mₑ": 3.6, "hole_masses_by_direction_mₑ": {"along c": 2.8, "along b": 3.5, "along a": 5.5}, "hole_density_of_states_mass_mₑ": 7.7, "effective_density_of_valence_states_at_300_K_per_cm3": 5.3e+20, "valence_top_at": "zone-boundary point k = (0.5, 0, 0.5)", "distance_to_the_next_valence_band_eV": 0.0}, "ground_state": {"method": "r²SCAN", "program": "dft", "energy_above_hull_meV_per_atom": 0, "magnetic_order": "none"}, "notes_on_the_results": {"notes": ["The valence band comes within 0.02 eV of its top at Γ too.", "Two bands meet at the valence top, to within 5 meV.", "The remaining notes are on the crystal's structure and ground state.", "At its size, the gap in r²SCAN is typically 20 to 40% too narrow, by our tests, and can be under half the real one."]}, "run_times": {"this_property": ["r²SCAN single point with band energies, 7 runs (56 atoms, 8 k-points): from 11 s (bands at 1 k-point) to 6.3 min (bands at 320 k-points) on 16 vCPUs, summing to 16 min.", "BoltzTraP2, band interpolation and Boltzmann transport (56 atoms, 18 bands, 582 irreducible k-points): 8 s on 4 vCPUs (AMD EPYC).", "Together these used 4.2 vCPU-hours."]}}